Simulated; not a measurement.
{"formula": "BaSr3Co4O12", "space_group": "P1", "property": "effective masses", "method": {"name": "r²SCAN+U without spin–orbit coupling or phonons, as the bare bands' conductivity masses, averaged over each edge's carriers at 300 K", "program": "The DFT code and BoltzTraP2 26.3.1"}, "notes": ["A carrier's mass is the harmonic mean over directions.", "The distance to the next band is the least at one k-point, among the states within 0.1 eV of the edge.", "The moments are held in their order, which a real crystal may have lost at 300 K. Another order, even of nearly the same energy, can halve or double a heavy mass.", "Values are capped at 50 mₑ. A heavier mass is only rough, and the interpolation's noise can make it far too light.", "These masses can depend strongly on the U, and with the same U two codes differed by a quarter in one of our tests. Real carriers in such a crystal may hop as small polarons, which are left out.", "The remaining notes are on the crystal's structure and ground state.", "In our tests on oxides, the gap in r²SCAN with a U missed measured ones by 0.5 eV on average, and was about as often too wide as too narrow.", "r²SCAN+U can choose the wrong magnetic order, or give one to a crystal that really has none.", "With a U, an order of the d orbitals can distort a crystal far more than it really does."], "caution": "Some of these results are doubtful; see the notes after them.", "values": {"electron_mass_mₑ": 22, "electron_masses_by_direction_mₑ": {"at 6° from a": 8.9, "at 10° from [011]": 48, "at 24° from b": "over 50"}, "electron_density_of_states_mass_mₑ": 10, "effective_density_of_conduction_states_at_300_K_per_cm3": 8.3e+20, "distance_to_the_next_conduction_band_of_its_spin_eV": 0.04, "hole_mass_mₑ": 7.6, "hole_masses_by_direction_mₑ": {"at 7° from a": 5.7, "at 8° from [011]": 7.1, "at 30° from [01−1]": 13}, "hole_density_of_states_mass_mₑ": 5.6, "effective_density_of_valence_states_at_300_K_per_cm3": 3.3e+20, "distance_to_the_next_valence_band_of_its_spin_eV": 0.01}, "structure": {"cell": {"a": 4.857, "b": 5.493, "c": 9.395, "alpha": 90.08, "beta": 90.67, "gamma": 90.04}, "sites": [["Ba", "1a", 0, 0, 0], ["Sr", "1a", 0.012, 0.5001, 0.5017], ["Sr", "1a", 0.5037, 0.4987, 0.1692], ["Sr", "1a", 0.5166, 0.9993, 0.6674], ["Co", "1a", 0.1764, 0.4996, 0.8305], ["Co", "1a", 0.3529, 0.9996, 0.3406], ["Co", "1a", 0.6764, 0.4997, 0.8301], ["Co", "1a", 0.8534, 0.9999, 0.3404], ["O", "1a", 0.0954, 0.2273, 0.2662], ["O", "1a", 0.1058, 0.7722, 0.2661], ["O", "1a", 0.1191, 0, 0.4922], ["O", "1a", 0.4083, 0.4997, 0.6797], ["O", "1a", 0.4327, 0.7234, 0.908], ["O", "1a", 0.4354, 0.2757, 0.9077], ["O", "1a", 0.5892, 0.0004, 0.1886], ["O", "1a", 0.6084, 0.2252, 0.4153], ["O", "1a", 0.6175, 0.7742, 0.4149], ["O", "1a", 0.9144, 0.7223, 0.752], ["O", "1a", 0.9173, 0.2769, 0.7519], ["O", "1a", 0.9367, 0.5, 0.9827]], "relaxed_in": "r²SCAN+U (U = 2.3 eV on Co)", "starting_structure": "a calculated one from the Alexandria database"}, "ground_state": {"method": "r²SCAN+U", "program": "dft", "energy_above_hull_meV_per_atom": 8, "magnetic_order": "antiferromagnetic", "kind_of_order_is_decided_in_this_method": false}, "notes_on_the_results": {"notes": ["Electrons: 8.89 mₑ at 6° from a, 47.6 at 10° from [011] and 180 at 24° from b, with a harmonic mean of 21.6. Their density-of-states mass, with all bands and valleys, is 10.3 mₑ. At the edge's own wavevector, the next band of its spin lies 0.07 eV higher. Among the states within 0.1 eV of the edge, that vertical distance falls to about 0.04 eV.", "The gap of these bands, 1.67 eV, is well under HSE06's, 2.85, but HSE06 can overstate the gaps of such compounds, so either may be the nearer.", "The magnetic cell is twice as large as the crystal's primitive cell. That folds the bands, so the next band can be the same one, brought from another wavevector.", "The remaining notes are on the crystal's structure and ground state.", "The crystal's structure is within 0.1 Å of space group Pm.", "The crystal's relaxation began in space group Pm with 20 atoms in the primitive cell, and didn't keep that symmetry.", "The magnetic order is undecided, since the lowest states are too close to rank with confidence."], "on_the_method": {"known_error": "We have no test on magnets or on bands as narrow as its electrons' and holes', whose masses depend strongly on the functional and the U, and whose real carriers often hop as small polarons."}}, "run_times": {"this_property": ["r²SCAN+U single point with band energies, 7 runs (40 atoms, 80 k-points, spin-polarised): from 2.4 min (bands at 58 k-points) to 5.5 min (bands at 160 k-points) on 16 vCPUs (AMD EPYC), summing to 30 min.", "BoltzTraP2, band interpolation and Boltzmann transport (40 atoms, 34 bands, 315 irreducible k-points): 7 s on 4 vCPUs (AMD EPYC).", "Together these used 8.1 vCPU-hours."]}}